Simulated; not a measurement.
{"formula": "Zn2CrV3O8", "space_group": "R-3", "property": "band gap and magnetic moments under pressure", "method": {"name": "r²SCAN+U (U = 1 eV on Cr and 1 eV on V), from cells of slightly less and more volume with the shape and atoms relaxed, at 0 K", "program": "dft", "known_error": "In our tests of r²SCAN on nine mostly stiff crystals without moments, the gap's dE/d ln V was on average 1.0 eV from the measured one and its dE/dP 7 meV per GPa, though a soft crystal's error per GPa can be many times that, and those tests say nothing of a magnet's slopes."}, "notes": ["The remaining notes are on the crystal's structure and ground state.", "In our tests on oxides, the gap in r²SCAN with a U missed measured ones by 0.5 eV on average, and was about as often too wide as too narrow.", "r²SCAN+U can choose the wrong magnetic order, or give one to a crystal that really has none.", "With a U, an order of the d orbitals can distort a crystal far more than it really does."], "values": {"gap_slope_with_pressure_meV_per_GPa": -8.7, "gap_slope_with_log_volume_eV": 1.66, "least_direct_gap_slope_with_log_volume_eV": 1.4, "log_moment_slope_with_log_volume": 0.21, "hydrostatic_bulk_modulus_GPa": 192}, "structure": {"cell": {"a": 5.936, "c": 14.521}, "sites": [["Zn", "6c", 0, 0, 0.3749], ["Cr", "3a", 0, 0, 0], ["V", "9d", 0.5, 0, 0.5], ["O", "6c", 0, 0, 0.2388], ["O", "18f", 0.0279, 0.5061, 0.7517]], "relaxed_in": "r²SCAN+U (U = 1 eV on Cr and 1 eV on V)", "starting_structure": "a guess, made by putting other elements into another crystal's structure, and relaxing or resizing it with learned potentials"}, "ground_state": {"method": "r²SCAN+U", "program": "dft", "energy_above_hull_meV_per_atom": 2, "band_gap_eV": 1.2, "magnetic_order": "ferrimagnetic"}, "notes_on_the_results": {"notes": ["With 2% less and more volume (steps of 0.02 in ln V), and the shape and atoms relaxed, in the same magnetic order, the pressure changes by +4.00 and −3.66 GPa, which is a bulk modulus of 192 GPa. Each 1% of volume changes a by 0.33% and c by 0.34%.", "The r²SCAN+U gap changes by −35 meV when squeezed and by +32 meV when stretched, so dE/d ln V is 1.66 eV and dE/dP is −8.7 meV per GPa.", "The least direct gap changes by −29 meV when squeezed and by +27 meV when stretched, so its dE/d ln V is 1.40 eV and its dE/dP is −7.3 meV per GPa.", "The integral of the spin density's size, which is 0.65 μB per atom, changes by −0.43% when squeezed and by +0.42% when stretched, so d ln m/d ln V is 0.21. The net moment doesn't change.", "The remaining notes are on the crystal's structure and ground state.", "The crystal's structure is within 0.1 Å of space group R-3m.", "The crystal's relaxation began in space group R-3m with 14 atoms in the primitive cell, and didn't keep that symmetry."]}, "run_times": {"this_property": ["r²SCAN+U relaxation in a fixed cell, 5 runs (14 atoms, 7×7×7 k-mesh, spin-polarised): from 14 s (1 step) to 52 s (5 steps) on 16 vCPUs (AMD EPYC), summing to 2.4 min.", "r²SCAN+U single point with band energies, 3 runs (14 atoms, 7×7×7 k-mesh, bands at 48 k-points, spin-polarised): 12 to 18 s each on 16 vCPUs (AMD EPYC), summing to 46 s.", "Together these used 50 vCPU-minutes."]}}